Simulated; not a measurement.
{"formula": "Hf2MnAu", "space_group": "P4/mmm", "property": "Mössbauer parameters", "of": {"nucleus": "197Au"}, "method": {"name": "r²SCAN", "program": "dft", "known_error": "Those of linear gold(I) were 11 to 38% too small, and those of square-planar gold(III) up to 1.9 mm/s off, most of all where the measured one is near zero. These runs use the DFT code's usual PAW data, as the ground state did."}, "notes": ["The hyperfine field rests on the calculated magnetic order, leaves out its orbital and dipolar parts, which can be as large, and isn't given as a value. It has hardly been tested at this nucleus, and may be several times off.", "Spin–orbit coupling is left out, which can move the gradients at and beside Hf and Au. In our tests it moved some heavy elements' by next to nothing, and Bi's in Bi₂Se₃ by over half.", "The gradients are those of the magnetic state, whose order, uneven filling of the orbitals or slight distortion can give a site a gradient or an asymmetry that the structure's symmetry forbids.", "The line was fitted to shifts from −1.47 to +2.45 mm/s, so one outside that range may be further off.", "The remaining notes are on the crystal's structure and ground state.", "r²SCAN can give a metal moments that are too large, or that the real one lacks, and can choose the wrong order."], "values": {"sites": {"Au": {"isomer_shift_mm_per_s": null, "quadrupole_splitting_mm_per_s": -1.94, "Vzz_1e21_V_per_m2": -18.3, "asymmetry": 0, "Vzz_axis": "along c", "contact_hyperfine_field_T": null}}}, "structure": {"cell": {"a": 3.222, "c": 7.133}, "sites": [["Hf", "2g", 0, 0, 0.2372], ["Mn", "1c", 0.5, 0.5, 0], ["Au", "1d", 0.5, 0.5, 0.5]], "relaxed_in": "r²SCAN", "starting_structure": "a calculated one from the Alexandria database"}, "ground_state": {"method": "r²SCAN", "program": "dft", "energy_above_hull_meV_per_atom": 91, "magnetic_order": "antiferromagnetic"}, "notes_on_the_results": {"notes": ["The parameters are for atoms at rest. Velocities are for the γ ray of 77.3 keV. The splitting has the sign of eQVzz, for the ground level's tabulated quadrupole moment Q of +547 mb (Stone, IAEA, INDC(NDS)-0833, 2021).", "At Au the isomer shift comes out as +5.40 mm/s.", "At Au the calculation gives a contact hyperfine field of zero.", "By Löwdin's projections in the DFT code, Au's d orbitals hold 9.52 electrons, and dxy + dx²−y² − (dxz + dyz)/2 − dz² is +0.02, with z along the axis of Vzz. These counts move charge from anions to cations, so they compare only between sites with like neighbours, and to about 0.03 electron. A positive imbalance makes Vzz more positive, but uneven p orbitals, which aren't counted, often outweigh it.", "The isomer shift is against a source in Pt, from the density at the nucleus by a straight line that is fitted to the measured shifts of 12 sites. It misses those by nearly a fifth of their range, so the shift isn't given as a value."]}, "run_times": {"this_property": ["r²SCAN single point with electric field gradients (8 atoms, 2,592 k-points, spin-polarised): 2.5 min on 16 vCPUs (Intel Xeon).", "r²SCAN single point with electric field gradients on a coarser k-mesh as a check (8 atoms, 1,176 k-points, spin-polarised): 91 s on 4 vCPUs (Intel Xeon).", "r²SCAN single point (8 atoms, 576 k-points, spin-polarised): 2.5 min on 4 vCPUs (AMD EPYC).", "Together these used 56 vCPU-minutes."]}}